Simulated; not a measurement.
{"formula": "Ga(NH3)F3", "space_group": "Aem2", "property": "second-order optical susceptibility", "method": {"name": "r²SCAN perturbation theory to third order, for the electrons at low frequency with the ions held, on the structure from r²SCAN+rVV10", "program": "The DFT code, with our own scripts for the figures over directions", "known_error": "In our tests on 17 crystals with gaps over 1.5 eV in r²SCAN, a main entry was typically 15% from the one measured with infrared light and at worst 3 times it, in NaNO₂, and small entries were far rougher."}, "notes": ["The response has local fields but no excitons, and keeps r²SCAN's own gap, which is about 6.4 eV on its k-mesh, though a mesh can miss the band edges.", "d is half of χ⁽²⁾, in Voigt's notation with x, y and z along a, b and c. Symmetry, and Kleinman's at low frequency, gives the entries that aren't listed, and all change sign in the inverted crystal.", "A powder's d is Kurtz and Perry's root mean square over orientations, which ignores phase matching. The largest d is a size, without its sign.", "Miller's ratio is the powder's d over the cube of the mean linear susceptibility.", "The groups that contain hydrogen are held in one orientation here. In a real crystal such groups often turn or are disordered, which can average their share of the effect away.", "The remaining notes are on the crystal's structure and ground state.", "The gap in r²SCAN+rVV10 is typically 20 to 30% too narrow, by our tests."], "caution": "Some of these results are doubtful; see the notes after them.", "values": {"powder_d_pm_per_V": 0.43, "largest_d_with_pump_and_harmonic_polarised_alike_pm_per_V": 0.52, "light_polarised_for_that_d": "at θ = 46° from z and φ = 90° from x", "d_pm_per_V": {"d32": 0.38, "d31": 0.36, "d33": 0.34}, "refractive_indices_for_light_polarised": {"along a": 1.507, "along b": 1.514, "along c": 1.515}, "miller_ratio_pm_per_V": 0.202}, "structure": {"cell": {"a": 5.416, "b": 5.428, "c": 9.566}, "sites": [["Ga", "4c", 0.2514, 0.25, 0], ["N", "4c", 0.2022, 0.25, 0.2038], ["H", "4c", 0.0198, 0.25, 0.2319], ["H", "8d", 0.2813, 0.0981, 0.2481], ["F", "4a", 0, 0, 0.4765], ["F", "4b", 0.5, 0, 0.0175], ["F", "4c", 0.2951, 0.25, 0.8087]], "relaxed_in": "r²SCAN+rVV10", "starting_structure": "a measured one from the Crystallography Open Database"}, "ground_state": {"method": "r²SCAN+rVV10", "program": "dft", "energy_above_hull_meV_per_atom": 0, "magnetic_order": "none"}, "notes_on_the_results": {"notes": ["A vibration at Γ is imaginary, at 57i cm⁻¹, so in r²SCAN+rVV10 the crystal would distort, unless zero-point motion or heat holds it. The values are for the structure as it stands."]}, "run_times": {"this_property": ["r²SCAN DFPT Raman tensors and χ⁽²⁾ with their ground state (16 atoms, 3×3×3 k-mesh, 4×4×4 k-mesh for the density and further k-points of its own for the field's response): 20 s on 16 vCPUs (AMD EPYC)."]}}